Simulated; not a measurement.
{"formula": "NbMo2Te4Se2", "space_group": "R3m", "property": "band gap", "method": {"name": "HSE06, without phonons or spin–orbit coupling", "program": "dft", "known_error": "In our tests HSE06 left no gap in two magnets that are measured to have one of about 1 eV or more."}, "notes": ["The calculation keeps the crystal's symmetry, so it could miss a gap that needs orbitals or charges to order, or atoms to pair.", "Spin–orbit coupling, which is left out, can open a gap in a partly filled 4d or 5d shell.", "An atomic sphere holds only a third to three quarters of a 4d or 5d ion's spin."], "caution": "The crystal's structure or ground state is in some doubt; see the notes after the results.", "structure": {"cell": {"a": 3.518, "c": 61.637}, "sites": [["Nb", "3a", 0, 0, 0], ["Mo", "3a", 0, 0, 0.2246], ["Mo", "3a", 0, 0, 0.4431], ["Te", "3a", 0, 0, 0.0805], ["Te", "3a", 0, 0, 0.139], ["Te", "3a", 0, 0, 0.5287], ["Te", "3a", 0, 0, 0.5872], ["Se", "3a", 0, 0, 0.3066], ["Se", "3a", 0, 0, 0.3602]], "relaxed_in": "r²SCAN+rVV10", "starting_structure": "a calculated one from the Alexandria database"}, "values": {"band_gap_eV": 0.0, "sizes_of_the_largest_moments_within_atomic_spheres_μB": {"Nb": 0.61}}, "ground_state": {"method": "r²SCAN+rVV10", "program": "dft", "energy_above_hull_meV_per_atom": 3, "band_gap_eV": 0.0, "band_gap_with_spin_orbit_eV": 0.0, "magnetic_order": "antiferromagnetic"}, "notes_on_the_results": {"notes": ["The remaining notes are on the crystal's structure and ground state.", "The crystal's relaxation began in space group P3m1 with 9 atoms in the primitive cell, and didn't keep that symmetry.", "DFT often gives a metal weak moments that the real one lacks, so this one's may not be real."]}, "run_times": {"this_property": ["HSE06 single point with band energies, 2 runs (36 atoms, 6 k-points, bands at 9 k-points, spin-polarised): 39 to 53 min each on 32 vCPUs (AMD EPYC).", "PBEsol+U single point, 7 runs (36 atoms, 4 k-points, spin-polarised): 42 to 65 s each on 4 vCPUs (AMD EPYC), summing to 6.8 min.", "PBEsol+U search for the lowest filling of the orbitals (36 atoms, 4 k-points, spin-polarised, light settings): 19 min on 16 vCPUs (AMD EPYC).", "Together these used 54 vCPU-hours."]}}